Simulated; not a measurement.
{"formula": "LaFe2Al3", "space_group": "Cmcm", "property": "magnetic moments under pressure", "method": {"name": "r²SCAN, from cells of slightly less and more volume with the shape and atoms relaxed, at 0 K", "program": "dft", "known_error": "In our tests of r²SCAN on three strongly magnetic metals, the net moment's fall with pressure was within 12% of the measured one in two of them, but three times too small in YFe₂, and in 29 crystals whose d ln m/d ln V was 1 or more, another meta-GGA found no magnetic order in half, and typically differed by a factor of two in the rest."}, "notes": ["The remaining notes are on the crystal's structure and ground state.", "r²SCAN puts the magnetic metals Cr, Fe and Co too low in energy beside many of their compounds, so one that has been made can seem unstable, most of all where that element is among its competing phases.", "r²SCAN can give a metal moments that are too large, or that the real one lacks, and can choose the wrong order."], "caution": "Some of these results are doubtful; see the notes after them.", "values": {"log_moment_slope_with_log_volume": 1.27, "hydrostatic_bulk_modulus_GPa": 78.2}, "structure": {"cell": {"a": 10.289, "b": 8.266, "c": 5.079}, "sites": [["La", "4c", 0, 0.1695, 0.25], ["Fe", "8e", 0.2939, 0, 0], ["Al", "4c", 0, 0.5612, 0.25], ["Al", "8g", 0.1981, 0.7705, 0.25]], "relaxed_in": "r²SCAN", "starting_structure": "a calculated one from the Alexandria database"}, "ground_state": {"method": "r²SCAN", "program": "dft", "energy_above_hull_meV_per_atom": 51, "magnetic_order": "antiferromagnetic"}, "notes_on_the_results": {"notes": ["With 2% less and more volume (steps of 0.02 in ln V), and the shape and atoms relaxed, in the same magnetic order, the pressure changes by +1.62 and −1.51 GPa, which is a bulk modulus of 78.2 GPa. Each 1% of volume changes a by 0.40%, b by 0.33% and c by 0.27%.", "The integral of the spin density's size, which is 0.96 μB per atom, changes by −2.61% when squeezed and by +2.45% when stretched, so d ln m/d ln V is 1.27.", "Its elastic constants didn't settle whether the structure is mechanically stable, and these results are for it with its symmetry kept.", "The remaining notes are on the crystal's structure and ground state.", "In its magnetic order, a distortion shifts atoms by up to 0.02 Å, which is averaged out in the structure that is given."]}, "run_times": {"this_property": ["r²SCAN relaxation in a fixed cell, 9 runs (24 atoms, 216 k-points, spin-polarised): from 48 s (2 steps) to 1.9 min (5 steps) on 16 vCPUs, summing to 12 min."]}}